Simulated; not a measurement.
{"formula": "Ca2Co2GeC", "space_group": "Immm", "property": "electric field gradients and quadrupole couplings", "method": {"name": "r²SCAN", "program": "dft", "known_error": "In our tests on 74 crystals, none a known magnet or with a U, 83 quadrupole couplings lay typically 10% from the measured ones, but small ones can be far off, and in four salts with nearly degenerate d orbitals Fe's Mössbauer splittings were mostly 1.6 to 3 times too large."}, "notes": ["The gradients are for atoms at rest. Vzz is the tensor's principal value of largest size. A coupling is the size of eQVzz/h, for the isotope's tabulated quadrupole moment Q (Stone, IAEA, INDC(NDS)-0833, 2021).", "The gradients are those of the magnetic state, whose order, uneven filling of the orbitals or slight distortion can give a site a gradient or an asymmetry that the structure's symmetry forbids. Where it makes a site's atoms differ, the largest is given. An NQR line leaves out the hyperfine field of that order, which would split it.", "The remaining notes are on the crystal's structure and ground state.", "r²SCAN puts the magnetic metals Cr, Fe and Co too low in energy beside many of their compounds, so one that has been made can seem unstable, most of all where that element is among its competing phases.", "r²SCAN can give a metal moments that are too large, or that the real one lacks, and can choose the wrong order."], "caution": "Some of these results are doubtful; see the notes after them.", "values": {"sites": {"Ca": {"Vzz_1e21_V_per_m2": 2.7, "asymmetry": 0.54, "isotope": "43Ca", "quadrupole_coupling_size_MHz": 2.67, "highest_NQR_line_MHz": 0.554}, "Co": {"Vzz_1e21_V_per_m2": -3.42, "asymmetry": 0.67, "Vzz_axis": "along b (towards a neighbouring C)", "isotope": "59Co", "quadrupole_coupling_size_MHz": 34.7, "highest_NQR_line_MHz": 7.09}, "Ge": {"Vzz_1e21_V_per_m2": -15.0, "asymmetry": 0.83, "isotope": "73Ge", "quadrupole_coupling_size_MHz": 70.9, "highest_NQR_line_MHz": 11.1}, "C": {"Vzz_1e21_V_per_m2": -3.99, "asymmetry": 0.01}}}, "structure": {"cell": {"a": 3.94, "b": 6.007, "c": 8.884}, "sites": [["Ca", "4i", 0, 0, 0.3129], ["Co", "4g", 0, 0.2079, 0], ["Ge", "2b", 0, 0.5, 0.5], ["C", "2d", 0.5, 0, 0.5]], "relaxed_in": "r²SCAN", "starting_structure": "a calculated one, made by putting other elements into a structure from the Materials Project or the Crystallography Open Database and relaxing it with the learned potential PET-OMat"}, "ground_state": {"method": "r²SCAN", "program": "dft", "energy_above_hull_meV_per_atom": 66, "magnetic_order": "antiferromagnetic"}, "notes_on_the_results": {"notes": ["By Löwdin's projections, Co's d orbitals hold 7.88 electrons, and dxy + dx²−y² − (dxz + dyz)/2 − dz² is +0.47, with z along the axis of Vzz. These counts move charge from anions to cations, so they compare only between sites with like neighbours, and to about 0.03 electron. A positive imbalance makes Vzz more positive, but uneven p orbitals, which aren't counted, often outweigh it.", "At Ca, Ge and C, a coarser mesh of k-points may change the gradient by up to a quarter, or by 0.04 × 10²¹ V/m² where it is small.", "Where the asymmetry is near 1, Vzz's sign and axis say little."]}, "run_times": {"this_property": ["r²SCAN single point with electric field gradients, 2 runs (12 atoms, spin-polarised): 78 s (540 k-points) and 1.9 min (960 k-points) on 16 vCPUs (AMD EPYC).", "r²SCAN single point (12 atoms, 540 k-points, spin-polarised): 56 s on 16 vCPUs (AMD EPYC).", "Together these used 66 vCPU-minutes."]}}